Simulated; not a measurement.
{"formula": "WSb3(PO4)6", "space_group": "R3", "property": "refractive index and optical absorption", "method": {"name": "r²SCAN+U by independent particles, moved to HSE06's gap, without excitons, local fields, phonons or spin–orbit coupling", "program": "dft", "known_error": "We have no test on magnets, and in our tests on 54 other crystals with direct gaps over 1.2 eV, it missed the refractive index measured below the gap by 3% on average."}, "notes": ["In a magnet one shift for all transitions is crude, and those within an ion's own shell, which colour many such crystals, are missing. If p, d or f levels of W and Sb form a band edge, spin–orbit coupling mixes them, which can brighten a weak or forbidden transition, though not one that parity forbids.", "The onsets share the error of HSE06's gap. We have no test on such magnets, and in our tests on 44 magnetic insulators of 3d metals HSE06 missed the measured gap by 0.7 eV on average.", "Coordinates of k are in the reciprocal axes of the conventional cell.", "The remaining notes are on the crystal's structure and ground state.", "r²SCAN+U can choose the wrong magnetic order, or give one to a crystal that really has none."], "caution": "Some of these results are doubtful; see the notes after them.", "values": {"refractive_index_at_long_wavelengths": 1.88, "electronic_permittivity": 3.54, "refractive_index_at_589_nm": 1.72, "refractive_index_at_589_nm_by_polarisation": {"across c": 1.73, "along c": 1.69}, "birefringence_at_long_wavelengths": 0.018, "birefringence_at_589_nm": 0.044, "abbe_number": null, "onset_of_direct_absorption_at_1_per_μm_eV": 1.63, "onset_above_band_gap_eV": 0.49, "onset_of_direct_absorption_at_10_per_μm_eV": 1.71, "direct_absorption_at_589_nm_per_μm": 0.14, "efficiency_of_an_ideal_solar_cell_0.5_μm_thick_by_direct_absorption_percent": 10.6}, "structure": {"cell": {"a": 8.549, "c": 22.834}, "sites": [["W", "3a", 0, 0, 0.0006], ["Sb", "3a", 0, 0, 0.2083], ["Sb", "3a", 0, 0, 0.4939], ["Sb", "3a", 0, 0, 0.7075], ["P", "9b", 0.0131, 0.2836, 0.1037], ["P", "9b", 0.039, 0.6699, 0.2661], ["O", "9b", 0.0069, 0.1873, 0.4364], ["O", "9b", 0.0488, 0.8074, 0.5424], ["O", "9b", 0.0506, 0.2092, 0.1604], ["O", "9b", 0.0678, 0.2031, 0.0508], ["O", "9b", 0.0793, 0.5143, 0.4308], ["O", "9b", 0.1717, 0.7123, 0.9233], ["O", "9b", 0.179, 0.7175, 0.6224], ["O", "9b", 0.1827, 0.7501, 0.3124]], "relaxed_in": "r²SCAN+U (U = 3 eV on W)", "starting_structure": "a calculated one from the Alexandria database"}, "ground_state": {"method": "r²SCAN+U", "program": "dft", "energy_above_hull_meV_per_atom": 45, "magnetic_order": "ferromagnetic", "kind_of_order_is_decided_in_this_method": false}, "notes_on_the_results": {"notes": ["Every transition is moved up by 0.60 eV, which makes the least direct gap 1.63 eV, as in HSE06. The band gap in HSE06 is 1.14 eV, and without a phonon or the flip of a spin nothing is absorbed between the two.", "The transition across r²SCAN+U's least direct gap, at the zone-boundary point k = (0.5, 0, 0.5), is weak: its Kane energy 2|p|²/m is 0.02 eV, as a mean over polarisations. No transition at that point up to 3.0 eV higher has a mean Kane energy of 1 eV. But absorption is strong just above that gap, so the transition across the least direct gap doesn't describe the edge.", "Up to 9 eV, the mean ε₂, smoothed by 0.1 eV, has 7 peaks, of which the lowest in energy and the most prominent are 2.1 at 1.8 eV, 2.8 at 4.7 eV, 5.0 at 5.8 eV and 3.1 at 6.3 eV.", "Light of 589 nm lies above the direct gap, so the index there is the real part of a complex one, which we haven't tested and which can change fast with the wavelength. The mean index rises by 0.4039 from 656 to 486 nm, for an Abbe number of 1.8, which doesn't count, since the crystal absorbs at or near those wavelengths.", "Sunlight (AM1.5G) offers 42.8 mA/cm² above the band gap of 1.14 eV, of which a film 500 nm thick on a mirror, with no reflection at its front, absorbs 14.1 by direct transitions. With only the radiative loss of a perfect absorber with that gap, a film's efficiency would be 10.6%.", "The remaining notes are on the crystal's structure and ground state.", "Started from a learned potential's guess instead, DFT relaxes the crystal into another form, with space group P1 and 13.77 Å³ per atom, which is 23 meV per atom lower, and which the energy above the hull doesn't count.", "The magnetic order is undecided, since the lowest states are too close to rank with confidence. The spins lie 8.5 Å or more apart and hardly couple, so they would be paramagnetic at all but the lowest temperatures.", "The gap depends on the order: in r²SCAN+U and on the same k-points, another state, with opposed spins and no net moment, has a gap that is 0.07 eV wider.", "Where a spin is spread over several atoms, as here, the gap in r²SCAN+U was mostly from a tenth to nearly all of HSE06's in our tests."]}, "run_times": {"this_property": ["HSE06 single point with band energies (34 atoms, 16 k-points, bands at 2 k-points, spin-polarised): 1.7 min on 16 vCPUs (AMD EPYC).", "r²SCAN+U single point with independent-particle optics (34 atoms, 108 k-points, 225 bands, k·p interpolation between the k-points, spin-polarised): 1.9 min on 16 vCPUs (AMD EPYC).", "r²SCAN+U single point with independent-particle optics (34 atoms, 108 k-points, 1 k-point for the optics, 49 empty bands, spin-polarised): 94 s on 16 vCPUs (AMD EPYC).", "Together these used 82 vCPU-minutes."]}}